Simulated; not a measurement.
{"formula": "CaPt2Si3", "space_group": "C2/m", "property": "optical response and colour of a metal", "method": {"name": "r²SCAN", "program": "dft", "known_error": "In our tests on 21 metals, its reflectance near 633 nm missed the measured one by 4 percentage points in the median, but by 19 to 28 in copper, TiN and AuAl₂, and in an earlier test by 38 in VN."}, "notes": ["The spectrum is that of independent particles, without local fields or spin–orbit coupling. The free electrons' damping isn't calculated, but taken as 0.1 eV. The transitions between bands are smeared by 0.1 eV, and their lifetimes, which would smooth peaks and dips, are left out.", "A reflectance is a flat surface's at normal incidence, and the colour is that of its mirror reflection in daylight. They and ε are means over polarisations. The film is free-standing and has that mean ε, and the sunlight is AM1.5G. The sphere is far smaller than the wavelength, and a value for a range is a mean over photon energy.", "The lowest plasmon is taken as the first energy at which ε₁ rises through zero with an ε₂ under 2, or under 5 if that zero is sharp. The strongest peak of energy loss can lie far higher. Over 8 eV ε₁ often grazes zero, so the plasmon can be many eV wide, and another zero could have counted. Its energy hasn't been tested against measurement."], "values": {"unscreened_plasma_energy_of_free_electrons_eV": 3.57, "least_unscreened_plasma_energy_over_polarisations_eV": 1.59, "polarisation_of_plasmon_and_onset": "in the direction in which the crystal conducts best", "lowest_plasmon_eV": 17.96, "interband_onset_eV": null, "reflectance_percent": {"450 nm": 49, "550 nm": 53, "633 nm": 56, "650 nm": 56}, "permittivity_at_633_nm": {"ε1": 0.65, "ε2": 22}, "interband_ε2": {"0.5 eV": 36, "0.75 eV": 33, "1 eV": 32, "1.25 eV": 30, "1.5 eV": 25, "2 eV": 21, "3 eV": 12, "5 eV": 8.1}, "colour_CIELAB": {"L*": 78, "a*": 0, "b*": 4, "C*": 4}, "sunlight_absorbed_by_an_opaque_piece_percent": 43, "daylight_through_a_10_nm_film_percent": 24, "width_of_hyperbolic_range_eV": 0.0, "absorption_of_a_small_sphere_in_water_um2_per_um3": {"400 to 700 nm": 16, "700 to 1350 nm": 4.5}, "mean_interband_ε2_from_800_to_2500_nm": 31}, "structure": {"cell": {"a": 16.031, "b": 4.043, "c": 9.677, "beta": 105.35}, "sites": [["Ca", "2a", 0, 0, 0], ["Ca", "4i", 0.1547, 0, 0.7071], ["Pt", "4i", 0.2008, 0, 0.1087], ["Pt", "4i", 0.3515, 0, 0.5582], ["Pt", "4i", 0.4893, 0, 0.236], ["Si", "2d", 0, 0.5, 0.5], ["Si", "4i", 0.0424, 0, 0.3768], ["Si", "4i", 0.2206, 0, 0.37], ["Si", "4i", 0.349, 0, 0.0616], ["Si", "4i", 0.3671, 0, 0.8186]], "relaxed_in": "r²SCAN", "starting_structure": "a calculated one from the Alexandria database"}, "ground_state": {"method": "r²SCAN", "program": "dft", "energy_above_hull_meV_per_atom": 100, "magnetic_order": "none"}, "notes_on_the_results": {"notes": ["The free electrons' plasma energy is 3.57 eV (5.4 along b, 2.5 at 24° from c and 1.6 at 39° from a). The plasmon is given for light polarised in the direction in which the crystal conducts best. That polarisation's ε₁ first rises through zero at 3.82 eV, but with an ε₂ of 8.1 that is too damped to count as a plasmon. The lowest zero that is sharp, or has little loss, is the plasmon at 17.96 eV.", "For light polarised in the direction in which the crystal conducts best, the ε₂ of the transitions between bands is already over 1 at 0.3 eV, the lowest energy that is looked at, so no onset is given. A clear window, in which it stays under 1 just above the plasmon, is looked for only where the plasmon lies under 5 eV.", "At 633 nm, by axis, ε is −4.4 + 17i along b, −0.68 + 25i at 36° from a and 7.0 + 23i at 51° from c. Depending on the polarisation, the reflectance runs from 52 to 58%, a contrast of 6 points.", "The absorption of a small sphere of it in water has no strong, clear peak between 0.5 and 5 eV, but rises to 56 μm² per μm³ by 5 eV. The sphere's plasmon needs ε₁ near −3.5 and a small ε₂.", "From 0.3 eV, the lowest energy that is looked at, to 5.33 eV, ε₁ is negative for one polarisation and positive for another, and that is the widest of several such stretches. But to count as hyperbolic it has to be larger in size than ε₂ in both, and no such range is 0.05 eV wide. Within that stretch it comes nearest at 0.63 eV, where ε is −48 + 55i along b and 24 + 27i nearly perpendicular to the bc plane."]}, "run_times": {"this_property": ["r²SCAN single point with independent-particle optics (18 atoms, 240 k-points, 224 bands, k·p interpolation between the k-points): 2.0 min on 16 vCPUs (Intel Xeon)."]}}